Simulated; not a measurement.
{"formula": "Sc3Au5", "space_group": "P4/mmm", "property": "electric field gradients and quadrupole couplings", "method": {"name": "r²SCAN", "program": "dft", "known_error": "These runs use's own PAW data, which differ from the ground state's."}, "notes": ["The gradients are for atoms at rest. Vzz is the tensor's principal value of largest size. A coupling is the size of eQVzz/h, for the isotope's tabulated quadrupole moment Q (Stone, IAEA, INDC(NDS)-0833, 2021). A site's number counts its element's sites in the structure's order.", "Spin–orbit coupling is left out, which can move the gradients at and beside Au. In our tests it moved some heavy elements' by next to nothing, and Bi's in Bi₂Se₃ by over half."], "caution": "Some of these results are doubtful; see the notes after them.", "structure": {"cell": {"a": 3.523, "c": 11.988}, "sites": [["Sc", "1a", 0, 0, 0], ["Sc", "2h", 0.5, 0.5, 0.3631], ["Au", "1b", 0, 0, 0.5], ["Au", "2g", 0, 0, 0.2493], ["Au", "2h", 0.5, 0.5, 0.1198]], "relaxed_in": "r²SCAN", "starting_structure": "a calculated one, made by putting other elements into a structure from the Materials Project or the Crystallography Open Database and relaxing it with the learned potential PET-OMat"}, "values": {"sites": {"Sc1": {"Vzz_1e21_V_per_m2": 0.23, "asymmetry": 0.0, "isotope": "45Sc", "quadrupole_coupling_size_MHz": 1.23, "highest_NQR_line_MHz": 0.264}, "Sc2": {"Vzz_1e21_V_per_m2": 0.09, "asymmetry": 0.0, "isotope": "45Sc", "quadrupole_coupling_size_MHz": 0.494, "highest_NQR_line_MHz": 0.106}, "Au1": {"Vzz_1e21_V_per_m2": -14.6, "asymmetry": 0.0, "Vzz_axis": "along c (towards a neighbouring Au)", "isotope": "197Au", "quadrupole_coupling_size_MHz": 193, "highest_NQR_line_MHz": 96.3}, "Au2": {"Vzz_1e21_V_per_m2": -11.5, "asymmetry": 0.0, "Vzz_axis": "along c (along its bonds to Au and Sc)", "isotope": "197Au", "quadrupole_coupling_size_MHz": 152, "highest_NQR_line_MHz": 76.2}, "Au3": {"Vzz_1e21_V_per_m2": -16.6, "asymmetry": 0.0, "Vzz_axis": "along c (along its bonds to Au and Sc)", "isotope": "197Au", "quadrupole_coupling_size_MHz": 219, "highest_NQR_line_MHz": 110}}}, "ground_state": {"method": "r²SCAN", "program": "dft", "energy_above_hull_meV_per_atom": 9, "magnetic_order": "none"}, "notes_on_the_results": {"notes": ["By Löwdin's projections in the DFT code, Au1's d orbitals hold 9.62 electrons, and dxy + dx²−y² − (dxz + dyz)/2 − dz² is 0.00, with z along the axis of Vzz; Au2's d orbitals hold 9.63 electrons, and dxy + dx²−y² − (dxz + dyz)/2 − dz² is +0.02, with z along the axis of Vzz; Au3's d orbitals hold 9.64 electrons, and dxy + dx²−y² − (dxz + dyz)/2 − dz² is +0.03, with z along the axis of Vzz. These counts move charge from anions to cations, so they compare only between sites with like neighbours, and to about 0.03 electron. A positive imbalance makes Vzz more positive, but uneven p orbitals, which aren't counted, often outweigh it.", "The gradient at Au1, Au2 and Au3 is less sure than the known error says. Those of linear gold(I) were 11 to 38% too small, and those of square-planar gold(III) up to 1.9 mm/s off, most of all where the measured one is near zero.", "At Sc1 and Sc2, a coarser mesh of k-points may change the gradient by up to a quarter, or by 0.04 × 10²¹ V/m² where it is small."]}, "run_times": {"this_property": ["r²SCAN single point with electric field gradients (8 atoms, 2,704 k-points): 1.8 min on 4 vCPUs (Intel Xeon).", "r²SCAN single point with electric field gradients on a coarser k-mesh as a check (8 atoms, 1,296 k-points): 22 s on 4 vCPUs (Intel Xeon).", "r²SCAN single point (8 atoms, 588 k-points): 26 s on 4 vCPUs (AMD EPYC).", "Together these used 10 vCPU-minutes."]}}